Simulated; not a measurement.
{"formula": "BaTiSi3O9", "space_group": "P-6c2", "property": "relaxed structure and ground state", "method": {"name": "MS2", "program": "VASP 6.6.1", "in_general": "The crystal is relaxed with density functional theory in VASP, a plane-wave PAW code, using MS2, a meta-GGA functional, with spin. DFT starts from a learned potential's guess (PET-MAD or PET-OMat) where that lies near the starting structure, and from the starting structure too where the guess goes far. A few collinear magnetic orders are tried wherever a moment survives, and the relaxation keeps the starting symmetry unless such an order lowers it. All this is at 0 K, for perfectly ordered crystals, without zero-point energy, spin–orbit coupling, a Hubbard U or long-range dispersion forces. VASP gives the energies, forces and stresses, and our own optimiser moves the atoms and the cell, with the stress corrected for the finite cutoff. In our tests, runs on one structure settled in states up to 0.17 eV per atom apart, and volumes were up to 8% too small."}, "structure": {"cell": {"a": 6.647, "c": 9.795}, "sites": [["Ba", "2a", 0, 0, 0], ["Ti", "2c", "1/3", "2/3", 0], ["Si", "6k", 0.4482, 0.0444, 0.25], ["O", "6k", 0.4112, 0.272, 0.25], ["O", "12l", 0.0967, 0.4202, 0.113]], "relaxed_in": "MS2", "starting_structure": "a measured one from the Crystallography Open Database", "before_relaxation": {"space_group": "P-6c2", "cell": {"a": 6.641, "c": 9.759}, "sites": [["Ba", "2a", 0, 0, 0], ["Ti", "2c", "1/3", "2/3", 0], ["Si", "6k", 0.4484, 0.0439, 0.25], ["O", "6k", 0.4132, 0.2726, 0.25], ["O", "12l", 0.0969, 0.4213, 0.1128]]}}, "values": {"volume_Å3_per_atom": 13.38, "density_g_per_cm3": 3.66, "formation_energy_eV_per_atom": -3.022, "band_gap_eV": 3.65, "least_direct_gap_eV": 3.66, "magnetic_order": "none"}, "measured": ["Measured at an unlisted temperature: a = 6.641 Å and c = 9.759 Å (Fischer, Zeitschrift für Kristallographie 129, 222, 1969; COD 9008168). The relaxed volume is 0.6% larger. In the measured cell, the relaxed fractional coordinates put every atom within 0.02 Å of its measured place."], "notes_on_the_results": {"notes": ["Relaxed BaTiSi₃O₉: space group P-6c2, 28 atoms in the primitive cell, 13.38 Å³ per atom, 3.66 g/cm³", "Neighbours: Ba has 12 O (6 at 2.76 and 6 at 3.43 Å). Ti has 6 O at 1.95 Å [TiO₆ octahedron]. Si has 4 O (2 at 1.61, 1 at 1.64 and 1 at 1.65 Å) [SiO₄ tetrahedron, angles 105 to 113°]. O1 has 2 Si at 1.64 and 1.65 Å (132° apart) and 2 Ba at 3.43 Å. O2 has 1 Si at 1.61 Å, 1 Ti at 1.95 Å (Si–O–Ti 137°) and 1 Ba at 2.76 Å. The shortest Si–Si distance is 3.00 Å, Ti–Si 3.31 Å, Ba–Si 3.75 Å and Ba–Ti 3.84 Å.", "Formation energy: −3.022 eV per atom, from bcc Ba (space group Im-3m), hcp Ti (space group P6_3/mmc), Si (space group Fd-3m) and O₂ molecules.", "Magnetism: no moments survive from a start with parallel spins.", "Band gap (MS2): 3.65 eV, indirect, from M to Γ. The least direct gap is 3.66 eV, at M."]}, "run_times": {"this_calculation": ["VASP, MS2 single point, 2 runs (28 atoms): 8.1 min (75 k-points) and 8.7 min (18 k-points, spin-polarised, light settings) on 4 vCPUs (AMD EPYC).", "The learned potential PET-OMat, finite-difference Hessian to precondition DFT's relaxation (28 atoms): 12 s on 4 vCPUs (AMD EPYC).", "VASP, MS2 relaxation (28 atoms, 18 k-points, 3 steps): 11 min on 4 vCPUs (AMD EPYC).", "VASP, MS2 single point with band energies (28 atoms, 48 k-points, bands at 68 k-points): 10 min on 16 vCPUs (AMD EPYC).", "Together these used 4.6 vCPU-hours."]}}